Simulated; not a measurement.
{"formula": "Sc2Zr2N3", "space_group": "C2/m", "property": "relaxed structure and formation energy", "method": {"name": "r²SCAN", "program": "dft", "known_error": "On compounds other than oxides and halides in our tests, it missed measured formation enthalpies by 0.06 eV per atom and volumes by 1.6% on average. Its competing phases and elements may have used any of our builds. Put on one zero, their energies agreed within 0.13 meV per atom in nine of ten, but about one magnetic run in fifty ended in another state."}, "notes": ["A learned potential took the relaxation's first steps, and DFT finished it. No distortion of lower symmetry was looked for, except any that an order of spins or orbitals brings, so the crystal may be unstable against one.", "The hull is built from a list of measured and predicted phases of these elements, in the same method. Most of those were relaxed by a learned potential and then loosely by DFT, which in a few left the potential's cell as it was.", "In our tests the cohesive energies of 22 transition metals missed by 0.4 eV per atom on average, and a compound carries its elements' errors in proportion.", "The states at the Fermi level are averaged over about 0.1 eV.", "A label such as N1 counts that element's sites, in the structure's order.", "The formation energy is relative to hcp Sc (ferromagnetic in r²SCAN, unlike the real metal; the moments lower that metal by about 40 meV per Sc atom), ω-Zr (lower in r²SCAN than its usual form) and N₂ molecules.", "Our list of phases has no other structure of this formula, so none was compared."], "structure": {"cell": {"a": 10.711, "b": 3.237, "c": 5.571, "beta": 101.11}, "sites": [["Sc", "4i", 0.3734, 0, 0.1184], ["Zr", "4i", 0.1334, 0, 0.3643], ["N", "2a", 0, 0, 0], ["N", "4i", 0.2491, 0, 0.7554]], "relaxed_in": "r²SCAN", "before_relaxation": {"source": "a calculated one from the Alexandria database", "space_group": "C2/m", "cell": {"a": 10.731, "b": 3.252, "c": 5.609, "beta": 100.85}, "sites": [["Sc", "4i", 0.3735, 0, 0.1155], ["Zr", "4i", 0.1329, 0, 0.3651], ["N", "2a", 0, 0, 0], ["N", "4i", 0.2489, 0, 0.755]]}}, "values": {"formation_energy_eV_per_atom": -1.772, "energy_above_hull_meV_per_atom": 77, "cohesive_energy_eV_per_atom": 6.6, "band_gap_eV": 0.0, "states_at_fermi_level_per_eV_per_atom": 0.33, "unenhanced_sommerfeld_coefficient_mJ_per_K2_per_mol_of_atoms": 0.78, "density_g_per_cm3": 5.51, "volume_Å3_per_atom": 13.54, "magnetic_order": "none", "dimensions_of_bonding": 3, "is_polar": false, "nearest_neighbours_Å": {"Sc–N": 2.2, "Zr–N": 2.23}, "neighbours": {"Sc": "5 N (1 at 2.20, 2 at 2.28 and 2 at 2.29 Å), 7 Zr at 3.13 to 3.32 Å and 5 Sc (2 at 3.16 and 3 at 3.24 Å)", "Zr": "4 N (2 at 2.23, 1 at 2.25 and 1 at 2.29 Å), 5 Zr (2 at 3.11, 2 at 3.24 and 1 at 3.48 Å) and 7 Sc at 3.13 to 3.32 Å", "N1": "2 Zr at 2.25 Å and 4 Sc at 2.29 Å", "N2": "3 Sc (1 at 2.20 and 2 at 2.28 Å) and 3 Zr (2 at 2.23 and 1 at 2.29 Å)"}, "lowest_mixture_of_other_formulas": [{"formula": "Sc5ZrN6", "space_group": "C2/m", "share_of_atoms": 0.686, "formation_energy_eV_per_atom": -2.178, "structure_is_from": "Alexandria"}, {"formula": "Zr2N", "space_group": "P4_2/mnm", "share_of_atoms": 0.171, "formation_energy_eV_per_atom": -1.38, "structure_is_from": "the Materials Project"}, {"formula": "Zr4N", "space_group": "Cmce", "share_of_atoms": 0.143, "formation_energy_eV_per_atom": -0.83, "structure_is_from": "Alexandria"}], "energy_above_that_mixture_meV_per_atom": 77}, "notes_on_the_results": {"notes": ["Through its 5 N, Sc shares edges with 5 Sc and 3 Zr, and corners with 2 Sc (Sc–N–Sc 180°) and 7 Zr. Through its 4 N, Zr shares edges with 3 Sc and 2 Zr, and corners with 7 Sc and 3 Zr (Zr–N–Zr 93 to 180°).", "No lower state came from starting with parallel or opposed spins."]}, "run_times": {"relaxation_and_ground_state": ["The learned potential PET-MAD, first guess at the structure, which DFT may not use (7 atoms): 15 s on 4 vCPUs (Intel Xeon).", "r²SCAN single point, 13 runs: from 5 s (7 atoms, 392 k-points, light settings) to 1.8 min (14 atoms, 216 k-points, spin-polarised, light settings) on 4 vCPUs, summing to 5.0 min.", "r²SCAN relaxation (7 atoms, 432 k-points, 6 steps): 14 s on 16 vCPUs (Intel Xeon).", "r²SCAN single point with band energies (7 atoms, 432 k-points, bands at 551 k-points): 17 s on 4 vCPUs (Intel Xeon 6975P-C).", "Together these used 26 vCPU-minutes."]}}